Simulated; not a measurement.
{"kind": "a ferroelectric domain wall's energy and its barrier to moving", "material": "BaTiO₃", "phase": "the tetragonal perovskite (P4mm), whose non-polar parent is cubic", "condition": "a bulk crystal strained across its polar axis, by −1.5% in both directions, with c relaxed, as in a film", "wall": "180° wall on (100)", "method": "Plane-wave PAW DFT at 0 K, with no applied field and no zero-point energy, in our DFT code, whose builds are named with the runs below. The main method is r²SCAN+rVV10, on whose forces the structures were relaxed. The periodic cell has 45 sites and two walls, and is 35 Å long. Its first two vectors are the single domain's, and its third was free, under that domain's own stress, so that the energies are enthalpies. The two domains were joined at a plane and relaxed, from 2 starts. The learned potential PET-MAD then relaxed 15 shaken or shifted copies of one wall, and found no other low form that passed our tests. The step is a climbing elastic band of 5 images, on which one wall moves by 3.91 Å to its next like place, everywhere at once. PET-MAD relaxed 2 starting paths, and DFT 1 of them, with steps that the potential proposed. All that was done again in r²SCAN and PBEsol, each from its own relaxed crystal. The values in LDA and HSE06 are single points on the main method's structures, which tend to agree better than separate relaxations would. In one test such points' barriers in the LDA and HSE06 changed by 15 mJ/m² with the cell's length, or about a fifth of a typical 180° wall's. Our DFT code's energies are on a 6×6×1 k-mesh through Γ, where the relaxations had it shifted, at a cutoff of 540 eV (510 in HSE06). Its search for lower electronic states was on for each of those points, which were closed shells, without spin. A real wall moves far more easily, by small nuclei and with the help of heat.", "numerical_checks": "In a few early wurtzites and PbTiO₃, VASP's wall energies and barriers on the same structures lay within 3% of these. In 19 walls a search three times as wide changed no energy by over 0.1%, and lowered no barrier by over 3.4 mJ/m² (7%). In short cells of 17 wurtzites and PbTiO₃ the RPA's wall energies lay 3 to 14% over r²SCAN's, and its barriers within 9%. In AgI, CuI and CuBr its energies were 25 to 290% higher, and its barriers up to 41%. In nine fluorites its energies lay within 3%, but for the Pbca wall's, which were about 10 mJ/m² (35 to 71%) lower, and its barriers were up to 54% higher. In longer cells GaN's values moved by under 1%, and the energy and barrier of PbTiO₃'s 90° wall by 1.5 and 11%.", "series": ["The 180° wall on (100), in bulk BaTiO₃ that is strained across its polar axis, changing the biaxial strain"], "lab_check": "No measured barrier or binding energy was found, nor any directly measured wall energy, so those are unchecked. The check on walls' widths was missed. In the main method PbTiO₃'s 90° wall has a width 2ξ of 3.5 Å, against 10 to 15 Å imaged at room temperature (65 to 77% less), and its energy of 70 mJ/m² is 40% above an estimate from those images (both as quoted in arXiv:cond-mat/0109257). Its 180° wall on SrTiO₃'s lattice goes from −90% to +90% in 1.4 cells, against 2 to 3 (arXiv:2209.01912). BaTiO₃'s 90° wall couldn't be compared, since its unstrained tetragonal phase is unstable at 0 K. PbTiO₃'s c/a is 1.086 in the main method and 1.167 in plain r²SCAN, against 1.064 at room temperature (2 and 10% more; doi:10.1107/S2052520616005114). Fe paired with an oxygen vacancy pins walls more than Nb does, as the hardening of PZT suggests (PMC5458888).", "doubts": ["Some of these results are doubtful; see the notes after them."], "wall_energy_mJ_per_m2": {"r²SCAN+rVV10": 17.3, "r²SCAN": 22.5, "PBEsol": 17.8, "LDA": 19.8, "HSE06": 19.0}, "barrier_to_one_step_mJ_per_m2": {"r²SCAN+rVV10": 77.4, "r²SCAN": 126.3, "PBEsol": 68.7, "LDA": 91.4, "HSE06": 104.9}, "agreement": "The methods agree on the sign of the wall's energy, and span 23% of the largest value. The methods agree on the sign of the barrier, and span 46% of the largest value.", "frame": "The wall lies in the xy plane, with the domain A above it and B below, and a step moves it upwards, so that B grows. From the non-polar parent, A's cations are shifted against its anions towards +x, and B's towards −x, and at a 90° wall both towards +z as well. A row is a line of atoms along x.", "in_r²SCAN+rVV10": {"single_domain": {"lattice_Å": {"a": 3.908, "c": 4.155}, "tensile_stress_GPa": {"a": -4.7, "c": 0.0}, "change_of_polarisation_as_the_wall_passes_by_Berry_phases_µC_per_cm2": 86.1}, "expansion_across_the_wall_pm": 1, "offset_of_A's_Ti_lattice_from_B's_along_x_and_y_pm": [27, 0], "width_2ξ_of_a_tanh_profile_Å": 2.2, "largest_polar_shift_along_y_in_the_wall_Å": 0.0, "rows_across_the_wall": {"columns": "element, height above the wall (Å), shift along x (Å) from the middle of its 12 or 6 oxygens", "rows": ["Ba -7.8 -0.128", "Ti -5.9 -0.207", "Ba -3.9 -0.128", "Ti -2.0 -0.196", "Ba 0.0 0.000", "Ti 1.9 0.196", "Ba 3.9 0.128", "Ti 5.9 0.207", "Ba 7.8 0.128"]}, "bonds_and_charges": {"about": "An ion's neighbours are the counter-ions within 1.27 times the mean of its three shortest bonds.", "in_a_domain": {"Ti": {"ions_by_number_of_neighbours": {"6": 1}, "shortest_mean_longest_bond_Å": [1.824, 2.001, 2.331], "least_and_most_Bader_charge": [2.29, 2.29]}, "O": {"least_and_most_Bader_charge": [-1.3, -1.27]}, "Ba": {"ions_by_number_of_neighbours": {"12": 1}, "shortest_mean_longest_bond_Å": [2.768, 2.825, 2.929], "least_and_most_Bader_charge": [1.57, 1.57]}}, "within_2.9_Å_of_the_wall": {"Ti": {"ions_by_number_of_neighbours": {"6": 2}, "shortest_mean_longest_bond_Å": [1.829, 2.001, 2.326], "least_and_most_Bader_charge": [2.29, 2.29]}, "O": {"least_and_most_Bader_charge": [-1.3, -1.27]}, "Ba": {"ions_by_number_of_neighbours": {"12": 1}, "shortest_mean_longest_bond_Å": [2.769, 2.824, 2.891], "least_and_most_Bader_charge": [1.57, 1.57]}}, "the_same_at_the_top_of_the_step": {"Ba": {"ions_by_number_of_neighbours": {"12": 2}, "shortest_mean_longest_bond_Å": [2.749, 2.823, 2.915], "least_and_most_Bader_charge": [1.56, 1.57]}, "O": {"least_and_most_Bader_charge": [-1.33, -1.28]}, "Ti": {"ions_by_number_of_neighbours": {"6": 1}, "shortest_mean_longest_bond_Å": [1.918, 1.993, 2.078], "least_and_most_Bader_charge": [2.32, 2.32]}}}, "step": {"wall's_area_in_the_cell_Å2": 16.2, "images'_energies_meV": [0, 9, 43, 78, 43, 9, 0], "share_of_the_step's_dipole_by_formal_charges": [0.0, 0.11, 0.27, 0.5, 0.73, 0.88, 1.0], "furthest_move": "Ti, by 0.26 Å"}}, "in_r²SCAN": {"lattice_Å": {"a": 3.912, "c": 4.218}, "tensile_stress_GPa": {"a": -4.2, "c": 0.0}, "change_of_polarisation_as_the_wall_passes_by_Berry_phases_µC_per_cm2": 97.2, "width_2ξ_Å": 2.2}, "in_PBEsol": {"lattice_Å": {"a": 3.896, "c": 4.136}, "tensile_stress_GPa": {"a": -4.6, "c": 0.0}, "change_of_polarisation_as_the_wall_passes_by_Berry_phases_µC_per_cm2": 86.8, "width_2ξ_Å": 2.2}, "band_edges": {"about": "On the k-mesh, with the potentials lined up in the middles of the domains.", "r²SCAN+rVV10": {"gap_of_a_single_domain_eV": 2.307, "gap_of_the_cell_with_walls_eV": 2.298, "shifts_of_its_valence_and_conduction_edges_eV": [0.0, -0.01]}, "HSE06": {"gap_of_a_single_domain_eV": 3.406, "gap_of_the_cell_with_walls_eV": 3.394, "shifts_of_its_valence_and_conduction_edges_eV": [0.0, -0.01]}}, "structure_in_r²SCAN+rVV10": {"about": "The atoms within 5.5 Å of the plane where the domains were joined, in Å.", "cell": [[4.155, 0.0, 0.0], [0.0, 3.908, 0.0], [0.0, 0.0, 35.184]], "atoms": ["Ba -0.069 0.019 -3.907", "O 2.111 1.972 -3.908", "Ti 1.934 1.973 -1.954", "O 0.105 1.972 -1.956", "O 2.118 0.019 -1.950", "Ba -0.013 0.019 0.003", "O 2.065 1.972 0.004", "Ti 2.196 1.972 1.960", "O -0.130 1.972 1.963", "O 2.012 0.019 1.957", "Ba 0.044 0.019 3.914", "O 2.018 1.972 3.915"]}, "notes_on_the_results": {"doubts": ["In r²SCAN: The band didn't fully converge, and the largest force at its top is 0.01 eV/Å."]}, "run_times": ["r²SCAN+rVV10 relaxation of the unit cell in our DFT code, with starts or steps proposed by the learned potential PET-MAD, and its Berry phases, 2 runs (5 atoms): 33 s each on 8 vCPUs (AMD EPYC).", "r²SCAN+rVV10 relaxations and elastic bands of a clean wall in our DFT code, with starts or steps proposed by the learned potential PET-MAD (45 atoms): 778 s on 8 vCPUs (AMD EPYC).", "r²SCAN+rVV10 single points in our DFT code, with a search for lower electronic states (45 atoms): 221 s on 16 vCPUs (Intel Xeon).", "LDA single points in our DFT code, with a search for lower electronic states (45 atoms): 58 s on 8 vCPUs (AMD EPYC).", "HSE06 single points in our DFT code, with a search for lower electronic states (45 atoms): 40 s on one H100.", "r²SCAN relaxation of the unit cell in our DFT code, with starts or steps proposed by the learned potential PET-MAD, and its Berry phases, 2 runs (5 atoms): 33 to 48 s each on 8 vCPUs (AMD EPYC).", "r²SCAN relaxations and elastic bands of a clean wall in our DFT code, with starts or steps proposed by the learned potential PET-MAD (45 atoms): 1,062 s on 8 vCPUs (AMD EPYC).", "r²SCAN single points in our DFT code, with a search for lower electronic states (45 atoms): 103 s on 16 vCPUs (AMD EPYC).", "PBEsol relaxation of the unit cell in our DFT code, with starts or steps proposed by the learned potential PET-MAD, and its Berry phases, 2 runs (5 atoms): 43 to 50 s each on 8 vCPUs (AMD EPYC).", "PBEsol relaxations and elastic bands of a clean wall in our DFT code, with starts or steps proposed by the learned potential PET-MAD (45 atoms): 500 s on 8 vCPUs (AMD EPYC).", "PBEsol single points in our DFT code, with a search for lower electronic states (45 atoms): 63 s on 8 vCPUs (AMD EPYC)."]}